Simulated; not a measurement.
{"formula": "MgIn2S4", "space_group": "Fd-3m", "property": "lattice thermal conductivity", "of": {"temperature_K": 600}, "method": {"name": "the phonons' Boltzmann equation with three-phonon, four-phonon and isotope scattering, and wave-like tunnelling between branches, on forces from r²SCAN", "program": "The DFT code, phono3py 4.13 and FourPhonon 1.3, with our own scripts for the force constants", "known_error": "In our test of r²SCAN near 300 K on 7 crystals with such strongly damped phonons, it was typically a factor of 1.4 from the measured value, and mostly too low."}, "notes": ["The crystal is taken as perfectly ordered, and any mixing of its elements on one kind of site, as in a solid solution, would usually lower the conductivity, and greatly if their masses differ widely.", "The conductivity is a mean over directions, for the perfect lattice as it is at 0 K, whether or not that survives to this temperature.", "The force constants were fitted to the forces in 44 randomly displaced supercells, with Born charges found by perturbation theory with r²SCAN.", "The strongest bonds set the cubic forces' share, which says little of a loosely held atom.", "The carriers' medians are weighted by the heat that each mode carries, and that of the free path needn't be the product of the other two. These medians follow whichever modes still carry the heat, so more scattering can raise them.", "Branches are counted from the lowest at each wavevector.", "The phonons' mesh has 729 wavevectors, and a listed mode's share of the heat is that of all its equivalent wavevectors together. The modes nearest Γ also stand for the longer waves that the mesh misses, so their shares, and those of the lowest frequencies, depend on the mesh.", "Tunnelling between branches is in the conductivity, and is left out of the shares of the heat and of the medians.", "The grains' walls are taken to scatter every phonon.", "Wavevectors q are in the reciprocal axes of the conventional cell.", "The remaining notes are on the crystal's structure and ground state.", "The gap in r²SCAN is typically 20 to 30% too narrow, by our tests."], "caution": "Some of these results are doubtful; see the notes after them.", "values": {"conductivity_W_per_m_K": 3.2, "isotopically_pure_conductivity_W_per_m_K": 3.2, "conductivity_in_100_nm_grains_W_per_m_K": 1.9, "frequency_below_which_heat_is_carried_in_100_nm_grains_cm-1": {"50%": 50, "90%": 157}, "percent_of_heat_by_the_lowest_three_branches_in_100_nm_grains": 63, "lattice_thermal_diffusivity_mm2_per_s": 1.8, "isochoric_heat_capacity_MJ_per_m3_K": 1.8, "heat_carriers": {"median_free_path_nm": 66, "median_speed_km_per_s": 2.9, "median_lifetime_ps": 25, "percent_of_heat_capacity_that_carries_half_the_heat": 0.34}, "frequency_below_which_heat_is_carried_cm-1": {"50%": 33, "90%": 94}, "percent_of_heat_by_frequency_cm-1": {"0 to 20": 9, "20 to 40": 51, "40 to 60": 15, "60 to 80": 9, "80 to 100": 7, "100 to 120": 1, "120 to 140": 0, "140 to 160": 1, "160 to 180": 0, "over 180": 5}, "percent_of_heat_by_branch": {"1": 23, "2": 29, "3": 26, "4": 1, "5": 1, "6": 6, "7 to 42": 14}, "modes_that_carry_the_most_heat": [{"branch": 3, "at": "q = (1/9, 1/9, 1/9)", "equivalent_wavevectors": 8, "frequency_cm-1": 33, "speed_km_per_s": 5.5, "lifetime_ps": 61, "percent_of_heat": 17.1}, {"branch": 3, "at": "q = (2/9, 0, 0)", "equivalent_wavevectors": 6, "frequency_cm-1": 33, "speed_km_per_s": 4.6, "lifetime_ps": 35, "percent_of_heat": 5.0}, {"branch": 2, "at": "q = (2/9, 2/9, 0)", "equivalent_wavevectors": 12, "frequency_cm-1": 30, "speed_km_per_s": 3.0, "lifetime_ps": 50, "percent_of_heat": 5.0}, {"branch": 2, "at": "q = (2/9, 0, 0)", "equivalent_wavevectors": 6, "frequency_cm-1": 21, "speed_km_per_s": 3.0, "lifetime_ps": 83, "percent_of_heat": 4.9}, {"branch": 1, "at": "q = (2/9, 0, 0)", "equivalent_wavevectors": 6, "frequency_cm-1": 21, "speed_km_per_s": 3.0, "lifetime_ps": 83, "percent_of_heat": 4.9}, {"branch": 2, "at": "q = (1/9, 1/9, 1/9)", "equivalent_wavevectors": 8, "frequency_cm-1": 14, "speed_km_per_s": 2.3, "lifetime_ps": 84, "percent_of_heat": 4.2}, {"branch": 1, "at": "q = (1/9, 1/9, 1/9)", "equivalent_wavevectors": 8, "frequency_cm-1": 14, "speed_km_per_s": 2.3, "lifetime_ps": 84, "percent_of_heat": 4.2}, {"branch": 1, "at": "q = (1/3, 1/9, 1/9)", "equivalent_wavevectors": 24, "frequency_cm-1": 29, "speed_km_per_s": 2.9, "lifetime_ps": 24, "percent_of_heat": 4.1}], "heat_capacity_weighted_anharmonic_linewidth_percent_of_frequency": 4.6, "cubic_forces_at_classical_thermal_displacements_percent_of_harmonic": 26, "four_phonon_percent_of_heat_carrying_phonons_scattering": 14, "tunnelling_percent_of_conductivity": 13}, "structure": {"origin_choice": 2, "cell": {"a": 10.8}, "sites": [["Mg", "8a", 0.125, 0.125, 0.125], ["In", "16d", 0.5, 0.5, 0.5], ["S", "32e", 0.257, 0.257, 0.257]], "relaxed_in": "r²SCAN", "starting_structure": "a calculated one from the Materials Project"}, "ground_state": {"method": "r²SCAN", "program": "dft", "energy_above_hull_meV_per_atom": 0, "magnetic_order": "none"}, "notes_on_the_results": {"notes": ["The conductivity would be 14% higher without four-phonon scattering, and unchanged in the relaxation-time approximation.", "Our own correction for the longest sound waves, which phono3py's mesh samples poorly, gives 16% of the conductivity.", "Tunnelling isn't calculated again for the mean values without four-phonon scattering, with one isotope of each element and in grains, but is held at 0.41 W/(m K).", "By the fitted force constants, the lowest optical mode at Γ is 56 cm⁻¹, with 87% of its kinetic energy on In and 13% on S; and the lowest mode of the waves that double the cell, at L, is 45 cm⁻¹, moving the atoms mostly across the wavevector, with 72% of its kinetic energy on In and 26% on S.", "At 600 K its phonons are strongly damped. Heat then also shifts their frequencies, which is left out, and can change the value by a third or more.", "A separate calculation of its harmonic spectrum, by frozen waves, found no imaginary mode at its own wavevectors.", "The remaining notes are on the crystal's structure and ground state.", "Only estimates put some other structures of this formula higher, so one may still be lower. They rest partly on a stored DFT result in the DFT code's r²SCAN+rVV10, shifted by a fit to the scale of the DFT code's r²SCAN, and partly on a structure that a learned potential relaxed, and DFT didn't."]}, "run_times": {"this_property": ["Drawing of randomly displaced supercells: 1 s on 4 vCPUs (AMD EPYC).", "r²SCAN single point, 48 runs: from 9 s (42 atoms, 12 k-points) to 24 s (70 atoms, 12 k-points) on 16 vCPUs (AMD EPYC), summing to 12 min.", "r²SCAN DFPT permittivity and Born charges with their ground state (14 atoms, 4×4×4 k-mesh, further k-points of its own for the field's response): 12 s on 16 vCPUs (AMD EPYC).", "phono3py and FourPhonon, phonon Boltzmann transport with three-phonon scattering and randomly sampled four-phonon processes, after a fit of force constants to given forces (14 atoms, 729 three-phonon q-points): 93 s on 16 vCPUs (AMD EPYC).", "Together these used 3.7 vCPU-hours."]}}